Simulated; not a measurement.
{"formula": "Ac2ClF5", "space_group": "Immm", "property": "electric field gradients and quadrupole couplings", "method": {"name": "r²SCAN", "program": "dft", "known_error": "In our tests on 74 crystals, 83 quadrupole couplings of various elements lay typically 10% from the measured ones, and within 25% four times in five, though small ones can be far off."}, "notes": ["The gradients are for atoms at rest. Vzz is the tensor's principal value of largest size. A coupling is the size of eQVzz/h, for the isotope's tabulated quadrupole moment Q (Stone, IAEA, INDC(NDS)-0833, 2021). A site's number counts its element's sites in the structure's order.", "We haven't compared a gradient at Ac with measurement, so the known error doesn't cover it.", "The values leave out spin–orbit coupling.", "The remaining notes are on the crystal's structure and ground state.", "The gap of a halide in r²SCAN is typically 25 to 35% too narrow, by our tests."], "values": {"sites": {"Ac": {"Vzz_1e21_V_per_m2": 24.5, "asymmetry": 0.47}, "Cl": {"Vzz_1e21_V_per_m2": -5.31, "asymmetry": 0.05, "Vzz_axis": "along b", "isotope": "35Cl", "quadrupole_coupling_size_MHz": 10.5, "highest_NQR_line_MHz": 5.24}, "F1": {"Vzz_1e21_V_per_m2": 3.55, "asymmetry": 0.36}, "F2": {"Vzz_1e21_V_per_m2": -1.95, "asymmetry": 0.39}}}, "structure": {"cell": {"a": 4.203, "b": 7.548, "c": 9.749}, "sites": [["Ac", "4i", 0, 0, 0.2591], ["Cl", "2b", 0, 0.5, 0.5], ["F", "2c", 0.5, 0.5, 0], ["F", "8l", 0, 0.3215, 0.1875]], "relaxed_in": "r²SCAN", "starting_structure": "a calculated one from the Alexandria database"}, "ground_state": {"method": "r²SCAN", "program": "dft", "energy_above_hull_meV_per_atom": 51, "magnetic_order": "none"}, "notes_on_the_results": {"notes": ["By Löwdin's projections, Cl's p orbital along the axis of Vzz holds 1.88 electrons, and the two across it 1.79 each on average. These counts move charge from anions to cations, so they compare only between sites with like neighbours, and to about 0.03 electron. In our tests an imbalance of under 0.2 electron followed the gradient poorly."]}, "run_times": {"this_property": ["r²SCAN single point with electric field gradients (8 atoms, 288 k-points): 20 s on 4 vCPUs (Intel Xeon).", "r²SCAN single point (8 atoms, 288 k-points): 27 s on 4 vCPUs (Intel Xeon).", "Together these used 3.1 vCPU-minutes."]}}